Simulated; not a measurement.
{"material": "HfPd₃ on O-terminated diamond(001)", "family": "contacts to diamond", "design": {"semiconductor": "diamond", "face": "(001)", "contact": "HfPd3", "termination": "O"}, "name": "HfPd₃ on O-terminated diamond(001)", "semiconductor": "diamond", "semiconductor_face": "(001)", "contact": "HfPd3", "contact_structure": "relaxed from COD 1523506", "contact_space_group": "P6_3/mmc", "spin": "none, so any magnetic order is left out", "terminating_element": "O", "segregated_element": null, "method": "Periodic cells of alternating semiconductor and contact, each with two interfaces and its own orientation of the contact, which takes the strain. The learned potential PET-MAD chose each cell's endings and arrangement. Our DFT code then relaxed all but the semiconductor's middle in r²SCAN (PAW, 480 eV). A barrier joins r²SCAN's Fermi level to the bulk's HSE06 band edges through the electrostatic potential in that middle, with spin–orbit coupling in the valence edge. It and the interface energy are means of the cell's two interfaces. The interface energy is against the bulk semiconductor and the strained contact, whose strain energy is the learned potential's, at the chemical potentials given, which are in the middle of any range that is left free, and against the pure element for any added atoms. That with no reservoir has each cell at the potentials that favour it least, of those that the two crystals allow. A relaxation has settled once its forces are under 0.12 eV/Å and the next step promises under 0.03 eV, or once they are under 0.35 eV/Å and two steps have gained under 0.03 eV.", "check_against_measurements": {"summary": "This method failed its comparison with measurements on such contacts. Against published hole barriers of 38 contacts on bare or terminated diamond, it was 0.62 eV off (root mean square), and 0.31 eV too high on average. The difference between two contacts or terminations was 0.66 eV off, which ties with the 0.67 eV of predicting none. Compounds and interface energies are unchecked. That comparison came before terminated faces were made to keep their order, and a rerun of most of those cases was no better. The calculated gap is 5.30 eV, against a measured 5.47 (as quoted by Baumann and Nemanich, Journal of Applied Physics 83, 2072, 1998). So these values are this method's, and aren't known to be a real contact's.", "properties": {}}, "notes": ["with one cell, the barrier is that of the arrangement found, and another search could give a different one", "the interface energy includes the added atoms' binding, against their own gas or crystal, so it can be negative", "every interface is clean and at 0 K; the search lets the outer 3 to 4 Å of each crystal mix, which for a reactive metal can take up most or all of the contact, as that may be only 11 Å thick", "the search is short and can miss the lowest arrangement, and the barriers have no image lowering or band bending", "the k-mesh is shifted to leave out the zone's centre, so states at a band's very edge aren't sampled; a negative barrier means that the Fermi level lies in the band, and its size is rough", "VASP supplied the band edges' small steps from the k-mesh to the true extrema, and the spin–orbit shift", "each face has one terminating atom for each of its outer atoms, and the search favoured arrangements that keep that layer on it under the contact"], "electron_barrier_eV": 3.15, "hole_barrier_eV": 2.14, "hse06_band_gap_eV": 5.3, "interface_energy_J_per_m2": -1.74, "interface_energy_with_no_reservoir_J_per_m2": -1.49, "values_are": "means over the cells", "cells_without_a_result": 0, "barrier_standard_error_eV": 0.52, "barrier_standard_error_is": "from the 0.52 eV by which such a contact's cells usually scatter", "chemical_potentials_against_the_elements_eV": {"C": 0.0, "Hf": -1.78, "Pd": -0.59}, "cells": [{"contact_face": "(10-11)", "contact_strains_percent": [1.8, -4.4], "area_angstrom2": 57.1, "formula": "C180Hf14O18Pd39", "electron_barrier_eV": 3.15, "hole_barrier_eV": 2.14, "interface_energy_J_per_m2": -1.74, "k_mesh": [6, 4, 1], "largest_force_eV_per_angstrom": 0.319, "relaxation_settled": true, "thickest_mixed_layer_angstrom": 0.0, "contact_atoms": 53, "contact_atoms_over_3.6_angstrom_from_the_semiconductors": 42, "structure_from_the_learned_potential": {"lattice_angstrom": [[2.518, 5.035, 0.0], [-10.071, 2.518, 0.0], [-5.529, 0.41, 35.887]], "species": ["Pd", "Pd", "Pd", "Pd", "Hf", "Pd", "Pd", "Pd", "Pd", "Pd", "Pd", "Pd", "Hf", "Hf", "O", "O", "O", "O", "O", "O", "O", "O", "O", "C", "C", "C", "C", "C", "C", "C", "C", "C", "C", "C", "C", "C", "C", "C", "C", "C", "C", "C", "C", "C", "C", "C", "C", "C", "C", "C", "C", "C", "C", "C", "C", "C", "C", "C", "C", "C", "C", "C", "C", "C", "C", "C", "C", "C", "C", "C", "C", "C", "C", "C", "C", "C", "C", "C", "C", "C", "C", "C", "C", "C", "C", "C", "C", "C", "C", "C", "C", "C", "C", "C", "C", "C", "C", "C", "C", "C", "C", "C", "C", "C", "C", "C", "C", "C", "C", "C", "C", "C", "C", "C", "C", "C", "C", "C", "C", "C", "C", "C", "C", "C", "C", "C", "C", "C", "C", "C", "C", "C", "C", "C", "C", "C", "C", "C", "C", "C", "C", "C", "C", "C", "C", "C", "C", "C", "C", "C", "C", "C", "C", "C", "C", "C", "C", "C", "C", "C", "C", "C", "C", "C", "C", "C", "C", "C", "C", "C", "C", "C", "C", "C", "C", "C", "C", "C", "C", "C", "C", "C", "C", "C", "C", "C", "C", "C", "C", "C", "C", "C", "C", "C", "C", "C", "C", "C", "C", "C", "C", "C", "C", "O", "O", "O", "O", "O", "O", "O", "O", "O", "Hf", "Hf", "Hf", "Pd", "Pd", "Pd", "Pd", "Pd", "Pd", "Hf", "Pd", "Pd", "Pd", "Pd", "Pd", "Pd", "Hf", "Pd", "Pd", "Hf", "Pd", "Hf", "Pd", "Pd", "Pd", "Hf", "Pd", "Pd", "Pd", "Pd", "Pd", "Pd", "Hf", "Pd", "Pd", "Hf", "Pd", "Hf", "Pd"], "cartesian_positions_angstrom": [[-3.846, 3.398, -14.275], [-2.579, 5.943, -14.092], [-1.493, 2.025, -14.0], [-6.618, 3.285, -14.009], [-5.281, 5.76, -13.974], [-0.245, 4.545, -13.768], [-9.297, 3.163, -13.531], [-7.957, 5.639, -13.479], [-3.343, 1.83, -12.138], [-5.103, 4.041, -11.95], [0.036, 2.562, -11.815], [-7.653, 1.999, -11.811], [-2.542, 4.945, -11.306], [1.754, 4.446, -10.876], [-0.819, 3.984, -10.369], [-3.946, 6.144, -10.235], [-6.576, 6.308, -10.069], [-1.805, 1.051, -10.064], [-4.238, 1.34, -9.982], [-3.054, 3.697, -9.847], [0.277, 1.211, -9.652], [-5.261, 3.752, -9.651], [-7.544, 3.799, -9.632], [-0.639, 3.828, -8.97], [-1.09, 1.237, -8.948], [-4.294, 6.252, -8.904], [-3.966, 3.752, -8.911], [-3.839, 1.275, -8.824], [0.963, 3.784, -8.828], [-5.969, 6.291, -8.815], [-6.37, 3.773, -8.813], [-8.703, 3.775, -8.798], [-1.156, 2.537, -8.126], [-1.148, 5.043, -8.077], [-3.886, 5.015, -8.033], [-3.815, 2.522, -8.017], [-6.379, 2.492, -7.998], [1.294, 5.028, -7.992], [1.266, 2.542, -7.976], [-6.291, 5.041, -7.956], [-8.757, 2.508, -7.951], [-2.489, 2.55, -7.199], [-2.526, 5.023, -7.202], [-5.074, 2.484, -7.124], [0.016, 2.498, -7.1], [-7.532, 7.531, -7.11], [0.035, 5.089, -7.1], [-7.552, 5.07, -7.096], [-5.06, 5.005, -7.058], [-7.558, 2.523, -7.046], [-2.51, 3.779, -6.286], [-2.529, 6.274, -6.258], [-2.504, 1.292, -6.246], [0.004, 3.788, -6.23], [0.003, 1.253, -6.218], [-5.049, 3.755, -6.206], [-7.549, 6.299, -6.204], [-7.554, 3.785, -6.192], [-5.042, 6.288, -6.186], [-1.259, 3.788, -5.363], [-3.779, 1.268, -5.362], [-3.768, 3.763, -5.356], [-1.258, 1.271, -5.34], [-3.777, 6.275, -5.334], [1.255, 3.781, -5.332], [-8.815, 3.786, -5.32], [-6.297, 3.774, -5.317], [-6.297, 6.29, -5.314], [-1.257, 5.04, -4.464], [-3.774, 2.516, -4.459], [-1.26, 2.526, -4.456], [-3.774, 5.025, -4.451], [1.258, 2.524, -4.438], [-6.294, 2.511, -4.444], [1.255, 5.041, -4.45], [-8.811, 2.519, -4.44], [-6.294, 5.034, -4.433], [-7.553, 2.518, -3.561], [-7.553, 5.036, -3.561], [-5.036, 2.518, -3.561], [-5.036, 5.036, -3.561], [-2.518, 2.518, -3.561], [-2.518, 5.036, -3.561], [0.0, 0.0, -3.561], [0.0, 2.518, -3.561], [0.0, 5.036, -3.561], [-7.553, 3.777, -2.67], [-7.553, 6.294, -2.67], [-5.036, 3.777, -2.67], [-5.036, 6.294, -2.67], [-2.518, 3.777, -2.67], [-5.036, 1.259, -2.67], [0.0, 1.259, -2.67], [0.0, 3.777, -2.67], [-2.518, 1.259, -2.67], [-3.777, 6.294, -1.78], [-6.294, 3.777, -1.78], [-3.777, 1.259, -1.78], [-3.777, 3.777, -1.78], [-1.259, 1.259, -1.78], [-1.259, 3.777, -1.78], [-6.294, 6.294, -1.78], [-8.812, 3.777, -1.78], [1.259, 3.777, -1.78], [-6.294, 2.518, -0.89], [-6.294, 5.036, -0.89], [-3.777, 2.518, -0.89], [-3.777, 5.036, -0.89], [-1.259, 2.518, -0.89], [-1.259, 5.036, -0.89], [-8.812, 2.518, -0.89], [1.259, 2.518, -0.89], [1.259, 5.036, -0.89], [-2.518, 5.036, 0.0], [-5.036, 2.518, 0.0], [0.0, 5.036, 0.0], [-2.518, 2.518, 0.0], [0.0, 0.0, 0.0], [0.0, 2.518, 0.0], [-5.036, 5.036, 0.0], [-7.553, 2.518, 0.0], [-7.553, 5.036, 0.0], [-2.518, 6.294, 0.89], [-5.036, 3.777, 0.89], [-2.518, 1.259, 0.89], [-2.518, 3.777, 0.89], [0.0, 1.259, 0.89], [0.0, 3.777, 0.89], [-5.036, 6.294, 0.89], [-7.553, 3.777, 0.89], [-7.553, 6.294, 0.89], [-1.259, 3.777, 1.78], [-3.777, 1.259, 1.78], [1.259, 3.777, 1.78], [-1.259, 1.259, 1.78], [-6.294, 6.294, 1.78], [-8.812, 3.777, 1.78], [-3.777, 3.777, 1.78], [-3.777, 6.294, 1.78], [-6.294, 3.777, 1.78], [-1.259, 5.036, 2.67], [-3.777, 2.518, 2.67], [1.259, 5.036, 2.67], [-1.259, 2.518, 2.67], [-8.812, 2.518, 2.67], [1.259, 2.518, 2.67], [-3.777, 5.036, 2.67], [-6.294, 2.518, 2.67], [-6.294, 5.036, 2.67], [0.0, 2.518, 3.561], [0.0, 5.036, 3.561], [-7.553, 5.036, 3.561], [0.0, 0.0, 3.561], [-5.036, 5.036, 3.561], [-7.553, 2.518, 3.561], [-2.518, 2.518, 3.561], [-2.518, 5.036, 3.561], [-5.036, 2.518, 3.561], [-7.548, 6.295, 4.427], [-7.551, 3.779, 4.429], [-5.033, 6.284, 4.434], [-5.036, 3.77, 4.45], [-0.007, 1.271, 4.447], [-2.515, 6.293, 4.456], [0.001, 3.785, 4.46], [-2.518, 3.772, 4.47], [-2.525, 1.257, 4.469], [-8.805, 3.783, 5.293], [-6.291, 6.268, 5.295], [1.268, 3.795, 5.315], [-6.298, 3.761, 5.328], [-3.776, 6.307, 5.33], [-3.78, 3.773, 5.347], [-1.266, 1.28, 5.367], [-3.787, 1.242, 5.377], [-1.262, 3.777, 5.395], [-8.799, 2.484, 6.121], [1.273, 2.555, 6.17], [-3.788, 5.069, 6.21], [-6.307, 4.989, 6.216], [1.285, 5.058, 6.222], [-6.316, 2.54, 6.249], [-3.8, 2.478, 6.243], [-1.252, 2.542, 6.316], [-1.279, 5.012, 6.326], [-9.995, 2.519, 7.021], [-7.619, 2.515, 7.076], [-5.042, 5.037, 7.071], [-7.578, 5.014, 7.092], [-5.058, 2.523, 7.133], [0.092, 2.516, 7.144], [0.038, 5.039, 7.182], [-2.614, 5.037, 7.218], [-2.601, 2.526, 7.226], [0.452, 1.226, 7.857], [-7.47, 6.282, 7.88], [-5.072, 6.302, 7.921], [-4.738, 3.804, 7.922], [-8.054, 3.756, 7.936], [-2.362, 1.266, 8.002], [0.171, 3.78, 8.065], [-3.071, 3.782, 8.073], [-2.708, 6.32, 8.078], [-6.29, 6.306, 8.732], [-3.998, 6.321, 8.796], [1.576, 3.868, 8.792], [-1.738, 1.276, 9.079], [-0.611, 3.753, 9.081], [-4.345, 1.308, 9.121], [-5.332, 3.814, 9.148], [-7.891, 3.723, 9.335], [-2.926, 3.763, 9.482], [0.3, 0.608, 9.967], [-4.485, 2.805, 10.611], [-1.345, 4.075, 10.903], [-6.175, 5.114, 11.238], [-7.269, 2.462, 11.257], [-2.124, 1.311, 11.313], [1.033, 2.621, 11.493], [-1.904, 5.984, 12.845], [-3.13, 3.435, 12.909], [-4.602, 5.812, 13.276], [-5.795, 3.31, 13.311], [0.488, 4.622, 13.349], [-0.756, 2.159, 13.398], [-8.544, 3.235, 13.6], [-7.283, 5.706, 13.63], [-2.826, 1.664, 15.082], [-1.513, 4.184, 15.086], [-5.495, 1.522, 15.457], [0.835, 2.807, 15.511], [-0.444, 0.298, 15.468], [-4.231, 4.044, 15.478], [-6.936, 3.93, 15.752], [-5.652, 6.459, 15.844], [0.044, 4.874, 17.282], [-1.209, 2.385, 17.297], [-3.925, 2.256, 17.622], [-7.664, 6.048, 17.653], [-8.922, 3.524, 17.675], [-2.659, 4.773, 17.625], [-6.597, 2.122, 18.008], [-5.34, 4.678, 18.007], [0.389, 3.106, 19.435], [-0.9, 0.579, 19.527], [-2.331, 2.983, 19.767], [-6.129, 6.747, 19.838], [-7.315, 4.258, 19.894], [-1.109, 5.501, 19.759], [-3.79, 5.351, 20.3], [-4.985, 2.867, 20.196]]}, "structure_relaxed_in_r2scan": {"lattice_angstrom": [[2.518, 5.035, 0.0], [-10.071, 2.518, 0.0], [-5.517, 0.327, 35.782]], "species": ["Pd", "Pd", "Pd", "Pd", "Hf", "Pd", "Pd", "Pd", "Pd", "Pd", "Pd", "Pd", "Hf", "Hf", "O", "O", "O", "O", "O", "O", "O", "O", "O", "C", "C", "C", "C", "C", "C", "C", "C", "C", "C", "C", "C", "C", "C", "C", "C", "C", "C", "C", "C", "C", "C", "C", "C", "C", "C", "C", "C", "C", "C", "C", "C", "C", "C", "C", "C", "C", "C", "C", "C", "C", "C", "C", "C", "C", "C", "C", "C", "C", "C", "C", "C", "C", "C", "C", "C", "C", "C", "C", "C", "C", "C", "C", "C", "C", "C", "C", "C", "C", "C", "C", "C", "C", "C", "C", "C", "C", "C", "C", "C", "C", "C", "C", "C", "C", "C", "C", "C", "C", "C", "C", "C", "C", "C", "C", "C", "C", "C", "C", "C", "C", "C", "C", "C", "C", "C", "C", "C", "C", "C", "C", "C", "C", "C", "C", "C", "C", "C", "C", "C", "C", "C", "C", "C", "C", "C", "C", "C", "C", "C", "C", "C", "C", "C", "C", "C", "C", "C", "C", "C", "C", "C", "C", "C", "C", "C", "C", "C", "C", "C", "C", "C", "C", "C", "C", "C", "C", "C", "C", "C", "C", "C", "C", "C", "C", "C", "C", "C", "C", "C", "C", "C", "C", "C", "C", "C", "C", "C", "C", "C", "O", "O", "O", "O", "O", "O", "O", "O", "O", "Hf", "Hf", "Hf", "Pd", "Pd", "Pd", "Pd", "Pd", "Pd", "Hf", "Pd", "Pd", "Pd", "Pd", "Pd", "Pd", "Hf", "Pd", "Pd", "Hf", "Pd", "Hf", "Pd", "Pd", "Pd", "Hf", "Pd", "Pd", "Pd", "Pd", "Pd", "Pd", "Hf", "Pd", "Pd", "Hf", "Pd", "Hf", "Pd"], "cartesian_positions_angstrom": [[-3.823, 3.504, -14.203], [-2.575, 6.053, -14.063], [-1.496, 2.077, -13.882], [-6.562, 3.422, -14.053], [-5.276, 5.91, -14.003], [-0.262, 4.585, -13.664], [-9.256, 3.247, -13.442], [-7.927, 5.715, -13.447], [-3.42, 1.935, -12.08], [-5.171, 4.285, -11.939], [0.11, 2.65, -11.694], [-7.387, 2.159, -11.858], [-2.535, 4.954, -11.302], [1.881, 4.464, -10.937], [-0.896, 3.988, -10.359], [-3.925, 6.149, -10.207], [-6.517, 6.307, -10.074], [-1.786, 1.05, -10.106], [-4.228, 1.35, -9.98], [-3.08, 3.704, -9.855], [0.285, 1.21, -9.65], [-5.268, 3.752, -9.641], [-7.544, 3.788, -9.624], [-0.669, 3.829, -8.977], [-1.092, 1.237, -8.97], [-4.27, 6.253, -8.892], [-3.978, 3.76, -8.91], [-3.851, 1.282, -8.816], [0.956, 3.779, -8.862], [-5.953, 6.291, -8.823], [-6.374, 3.777, -8.809], [-8.697, 3.77, -8.794], [-1.171, 2.542, -8.138], [-1.165, 5.044, -8.08], [-3.886, 5.021, -8.028], [-3.821, 2.532, -8.017], [-6.371, 2.495, -7.994], [1.289, 5.027, -8.02], [1.263, 2.54, -7.98], [-6.293, 5.043, -7.959], [-8.754, 2.501, -7.95], [-2.497, 2.553, -7.198], [-2.534, 5.023, -7.197], [-5.073, 2.484, -7.12], [0.011, 2.498, -7.112], [-7.537, 7.531, -7.12], [0.037, 5.094, -7.116], [-7.552, 5.07, -7.101], [-5.062, 5.005, -7.056], [-7.554, 2.522, -7.043], [-2.51, 3.784, -6.282], [-2.522, 6.276, -6.255], [-2.5, 1.291, -6.255], [0.005, 3.793, -6.242], [0.001, 1.252, -6.229], [-5.05, 3.754, -6.209], [-7.548, 6.298, -6.212], [-7.553, 3.788, -6.196], [-5.037, 6.285, -6.184], [-1.257, 3.788, -5.361], [-3.771, 1.269, -5.361], [-3.772, 3.765, -5.352], [-1.257, 1.271, -5.344], [-3.772, 6.276, -5.331], [1.258, 3.782, -5.34], [-8.816, 3.782, -5.329], [-6.297, 3.772, -5.315], [-6.296, 6.295, -5.316], [-1.257, 5.043, -4.463], [-3.774, 2.517, -4.455], [-1.258, 2.526, -4.456], [-3.771, 5.027, -4.449], [1.255, 2.521, -4.446], [-6.293, 2.51, -4.441], [1.255, 5.04, -4.453], [-8.813, 2.522, -4.44], [-6.295, 5.034, -4.436], [-7.553, 2.518, -3.561], [-7.553, 5.036, -3.561], [-5.036, 2.518, -3.561], [-5.036, 5.036, -3.561], [-2.518, 2.518, -3.561], [-2.518, 5.036, -3.561], [0.0, 0.0, -3.561], [0.0, 2.518, -3.561], [0.0, 5.036, -3.561], [-7.553, 3.777, -2.67], [-7.553, 6.294, -2.67], [-5.036, 3.777, -2.67], [-5.036, 6.294, -2.67], [-2.518, 3.777, -2.67], [-5.036, 1.259, -2.67], [0.0, 1.259, -2.67], [0.0, 3.777, -2.67], [-2.518, 1.259, -2.67], [-3.777, 6.294, -1.78], [-6.294, 3.777, -1.78], [-3.777, 1.259, -1.78], [-3.777, 3.777, -1.78], [-1.259, 1.259, -1.78], [-1.259, 3.777, -1.78], [-6.294, 6.294, -1.78], [-8.812, 3.777, -1.78], [1.259, 3.777, -1.78], [-6.294, 2.518, -0.89], [-6.294, 5.036, -0.89], [-3.777, 2.518, -0.89], [-3.777, 5.036, -0.89], [-1.259, 2.518, -0.89], [-1.259, 5.036, -0.89], [-8.812, 2.518, -0.89], [1.259, 2.518, -0.89], [1.259, 5.036, -0.89], [-2.518, 5.036, 0.0], [-5.036, 2.518, 0.0], [0.0, 5.036, 0.0], [-2.518, 2.518, 0.0], [0.0, 0.0, 0.0], [0.0, 2.518, 0.0], [-5.036, 5.036, 0.0], [-7.553, 2.518, 0.0], [-7.553, 5.036, 0.0], [-2.518, 6.294, 0.89], [-5.036, 3.777, 0.89], [-2.518, 1.259, 0.89], [-2.518, 3.777, 0.89], [0.0, 1.259, 0.89], [0.0, 3.777, 0.89], [-5.036, 6.294, 0.89], [-7.553, 3.777, 0.89], [-7.553, 6.294, 0.89], [-1.259, 3.777, 1.78], [-3.777, 1.259, 1.78], [1.259, 3.777, 1.78], [-1.259, 1.259, 1.78], [-6.294, 6.294, 1.78], [-8.812, 3.777, 1.78], [-3.777, 3.777, 1.78], [-3.777, 6.294, 1.78], [-6.294, 3.777, 1.78], [-1.259, 5.036, 2.67], [-3.777, 2.518, 2.67], [1.259, 5.036, 2.67], [-1.259, 2.518, 2.67], [-8.812, 2.518, 2.67], [1.259, 2.518, 2.67], [-3.777, 5.036, 2.67], [-6.294, 2.518, 2.67], [-6.294, 5.036, 2.67], [0.0, 2.518, 3.561], [0.0, 5.036, 3.561], [-7.553, 5.036, 3.561], [0.0, 0.0, 3.561], [-5.036, 5.036, 3.561], [-7.553, 2.518, 3.561], [-2.518, 2.518, 3.561], [-2.518, 5.036, 3.561], [-5.036, 2.518, 3.561], [-7.549, 6.294, 4.432], [-7.549, 3.778, 4.431], [-5.031, 6.286, 4.436], [-5.033, 3.771, 4.451], [-0.004, 1.27, 4.45], [-2.513, 6.293, 4.459], [0.0, 3.785, 4.464], [-2.509, 3.774, 4.474], [-2.523, 1.258, 4.474], [-8.805, 3.781, 5.294], [-6.29, 6.268, 5.299], [1.269, 3.796, 5.319], [-6.297, 3.763, 5.325], [-3.775, 6.308, 5.332], [-3.774, 3.775, 5.346], [-1.262, 1.277, 5.372], [-3.784, 1.241, 5.38], [-1.256, 3.774, 5.402], [-8.798, 2.487, 6.124], [1.274, 2.549, 6.17], [-3.785, 5.069, 6.207], [-6.3, 4.989, 6.21], [1.29, 5.056, 6.226], [-6.312, 2.544, 6.242], [-3.794, 2.48, 6.245], [-1.239, 2.534, 6.321], [-1.274, 5.017, 6.325], [-9.988, 2.517, 7.032], [-7.612, 2.522, 7.077], [-5.039, 5.037, 7.068], [-7.57, 5.006, 7.086], [-5.057, 2.523, 7.132], [0.1, 2.517, 7.15], [0.046, 5.041, 7.18], [-2.609, 5.043, 7.226], [-2.595, 2.536, 7.228], [0.458, 1.224, 7.883], [-7.474, 6.277, 7.873], [-5.083, 6.303, 7.914], [-4.732, 3.806, 7.921], [-8.042, 3.755, 7.938], [-2.36, 1.269, 8.006], [0.198, 3.785, 8.062], [-3.072, 3.789, 8.073], [-2.701, 6.328, 8.084], [-6.301, 6.296, 8.711], [-4.0, 6.339, 8.776], [1.559, 3.839, 8.769], [-1.732, 1.283, 9.069], [-0.614, 3.759, 9.063], [-4.348, 1.314, 9.124], [-5.324, 3.836, 9.135], [-7.851, 3.716, 9.327], [-2.927, 3.751, 9.473], [0.338, 0.655, 10.04], [-4.493, 2.82, 10.621], [-1.296, 4.073, 10.908], [-6.145, 5.113, 11.223], [-7.292, 2.455, 11.239], [-2.132, 1.326, 11.293], [1.129, 2.674, 11.44], [-1.866, 6.004, 12.822], [-3.115, 3.45, 12.875], [-4.574, 5.838, 13.276], [-5.781, 3.328, 13.27], [0.55, 4.657, 13.304], [-0.703, 2.201, 13.317], [-8.505, 3.251, 13.561], [-7.233, 5.713, 13.607], [-2.772, 1.689, 15.019], [-1.476, 4.201, 14.999], [-5.454, 1.54, 15.416], [0.88, 2.819, 15.46], [-0.392, 0.309, 15.406], [-4.197, 4.059, 15.436], [-6.891, 3.943, 15.75], [-5.614, 6.466, 15.819], [0.078, 4.886, 17.212], [-1.168, 2.409, 17.217], [-3.897, 2.278, 17.557], [-7.626, 6.058, 17.617], [-8.884, 3.536, 17.627], [-2.627, 4.793, 17.564], [-6.577, 2.117, 17.976], [-5.303, 4.687, 17.978], [0.406, 3.12, 19.355], [-0.859, 0.588, 19.411], [-2.316, 3.012, 19.665], [-6.097, 6.751, 19.816], [-7.294, 4.251, 19.862], [-1.08, 5.528, 19.677], [-3.75, 5.35, 20.28], [-4.976, 2.861, 20.178]]}}], "notes_on_the_results": {"notes": ["the search could add or remove atoms at the chemical potentials given, as if from a reservoir, and the interface energy includes what that gained; had the two crystals been their only source, with pure elements left over, the same cells would give −1.49 J/m², or less if those elements reacted in turn"]}, "run_times": ["structure search with the learned potential PET-MAD (251 atoms): 2,403 s on 16 vCPUs (AMD EPYC).", "r²SCAN relaxation in our DFT code (251 atoms): 486 s on 16 vCPUs (AMD EPYC).", "r²SCAN single point in our DFT code (251 atoms): 5,208 s on 16 vCPUs (Intel Xeon)."]}